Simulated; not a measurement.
{"formula": "Ni9O10", "space_group": "P-1", "property": "Bader charges", "method": {"name": "r²SCAN+U (U = 2.4 eV on Ni), with Bader's analysis of the density", "program": "our DFT code", "known_error": "In our tests on over 100 crystals, our DFT code's and VASP's mean charges of an element differed by 0.01 e in the median, and by about 0.3 e at most, in perchlorates, where our DFT code's match a calculation with all the electrons."}, "notes": ["Sites are numbered by element in the order of the structure's list, and are given only where an element's atoms differ by 0.05 e or more.", "A Bader charge is not an oxidation state: in a salt it's usually smaller, and in an alloy it also counts how the atoms share the space.", "Our own script averages the atoms' charges, and gives any maximum of the density on a bond between two like atoms of a non-metal or metalloid to those atoms.", "The remaining notes are on the crystal's structure and ground state.", "In our tests on oxides of divalent Mn or Ni, the gap in r²SCAN with a U was mostly too narrow, by up to 1.8 eV.", "r²SCAN+U can choose the wrong magnetic order, or give one to a crystal that really has none."], "values": {"mean_charges_e": {"Ni": 1.33, "O": -1.2}, "charges_of_unlike_sites_e": {"Ni1": 1.31, "Ni2": 1.31, "Ni3": 1.3, "Ni4": 1.42, "Ni5": 1.31, "O1": -1.25, "O2": -1.2, "O3": -1.13, "O4": -1.15, "O5": -1.27}, "mean_basin_volumes_Å3": {"Ni": 8.2, "O": 10.5}}, "structure": {"cell": {"a": 5.072, "b": 5.848, "c": 6.625, "alpha": 102.81, "beta": 98.16, "gamma": 106.9}, "sites": [["Ni", "1a", 0, 0, 0], ["Ni", "2i", 0.1989, 0.8934, 0.392], ["Ni", "2i", 0.2031, 0.4035, 0.3935], ["Ni", "2i", 0.39, 0.7949, 0.7991], ["Ni", "2i", 0.4024, 0.3036, 0.8047], ["O", "2i", 0.1105, 0.9421, 0.7017], ["O", "2i", 0.1192, 0.4616, 0.6889], ["O", "2i", 0.3277, 0.8868, 0.1137], ["O", "2i", 0.3316, 0.3349, 0.1085], ["O", "2i", 0.4974, 0.2462, 0.5053]], "relaxed_in": "r²SCAN+U (U = 2.4 eV on Ni)", "starting_structure": "a calculated one from the Materials Project"}, "ground_state": {"method": "r²SCAN+U", "program": "our DFT code", "energy_above_hull_meV_per_atom": 42, "magnetic_order": "antiferromagnetic"}, "run_times": {"this_property": ["Our DFT code, r²SCAN+U single point with Bader charges (38 atoms, 144 k-points, spin-polarised): 3.4 min on 16 vCPUs (AMD EPYC)."]}}